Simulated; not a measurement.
{"series": "Ions by the loss of NEtMe from Zr(NEtMe)ₙ, in the gas", "what_changes": "the number of NEtMe ligands, n", "about": "These values are gathered from the members' own records, and the series may have further members that aren't given here. A pair of members is compared in the methods that have both. The methods disagree on it if two put it in opposite orders, each by more than any stated margin, and it's otherwise too close to tell if one is within that margin. Signs are counted likewise. A percentage is null where the mean size is within the margin. Agreement between methods doesn't show that they're right.", "quantities": [{"quantity": "the threshold at 0 K of dissociative attachment, with the electron on what is lost, in eV", "methods_and_checks": ["A threshold is the least energy that an electron has to bring for the parts at rest, with no barrier or resonance calculated, and a negative one means that the step gives out energy. Single points in PySCF, in a triple-zeta basis with diffuse functions (quadruple zeta for CCSD(T)), on ωB97X-D3(BJ) structures, with a shared spin–orbit shift and, unless the value is vertical, zero-point energy. A member may never have been made. Each ion has the lowest form that any start reached. Other isomers weren't searched for, and may lie lower. Thresholds of attachment aren't checked against measurements."], "members": [{"member": "e⁻ + Zr(NEtMe) → Zr + NEtMe⁻", "note": "The methods disagree on the spin of Zr(NEtMe): the quartet is lower in PBE0-D3(BJ) and r²SCAN-D4, by up to 0.09 eV. The relaxed Zr(NEtMe) is taken as the doublet in every method. One determinant may give only part of the spin–orbit lowering of the free Zr, so thresholds that produce it may be too high.", "ωB97M-V": 2.82, "PBE0-D3(BJ)": 2.98, "r²SCAN-D4": 2.88, "B2GP-PLYP-D3(BJ)": 2.94, "CCSD(T)": 2.98}, {"member": "e⁻ + Zr(NEtMe)2 → Zr(NEtMe) + NEtMe⁻", "note": "The methods disagree on the spin of Zr(NEtMe)2: the triplet is lower in r²SCAN-D4, by up to 0.03 eV. The relaxed Zr(NEtMe)2 is taken as the singlet in every method. The methods disagree on the spin of Zr(NEtMe): the quartet is lower in PBE0-D3(BJ) and r²SCAN-D4, by up to 0.09 eV. The relaxed Zr(NEtMe) is taken as the doublet in every method. Its own record has more doubts.", "ωB97M-V": 3.21, "PBE0-D3(BJ)": 3.39, "r²SCAN-D4": 3.34, "B2GP-PLYP-D3(BJ)": 3.32}, {"member": "e⁻ + Zr(NEtMe)3 → Zr(NEtMe)2 + NEtMe⁻", "note": "The methods disagree on the spin of Zr(NEtMe)2: the triplet is lower in r²SCAN-D4, by up to 0.03 eV. The relaxed Zr(NEtMe)2 is taken as the singlet in every method. In ωB97M-V, Zr(NEtMe)2 is a mixture of spins (⟨S²⟩ is 0.55, against 0.00 for a pure singlet), and no energy is corrected for that.", "ωB97M-V": 3.23, "PBE0-D3(BJ)": 3.25, "r²SCAN-D4": 3.15, "B2GP-PLYP-D3(BJ)": 3.39}, {"member": "e⁻ + Zr(NEtMe)4 → Zr(NEtMe)3 + NEtMe⁻", "ωB97M-V": 3.28, "PBE0-D3(BJ)": 3.17, "r²SCAN-D4": 3.03, "B2GP-PLYP-D3(BJ)": 3.37}], "agreement": {"margin": 0.05, "all methods": {"on_each_member's_sign": {"agree": 4, "disagree": 0}, "on_each_pair's_order": {"agree": 3, "disagree": 2, "too_close_to_tell": 1}}, "PBE0-D3(BJ) against ωB97M-V": {"on_each_member's_sign": {"agree": 4, "disagree": 0}, "on_each_pair's_order": {"agree": 3, "disagree": 1, "too_close_to_tell": 2}, "mean_difference": 0.0625, "mean_absolute_difference_as_percent_of_the_mean_size": 3.7, "mean_absolute_difference_in_changes_between_members_as_percent_of_their_mean_size": 72.1}, "r²SCAN-D4 against ωB97M-V": {"on_each_member's_sign": {"agree": 4, "disagree": 0}, "on_each_pair's_order": {"agree": 3, "disagree": 1, "too_close_to_tell": 2}, "mean_difference": -0.035, "mean_absolute_difference_as_percent_of_the_mean_size": 4.1, "mean_absolute_difference_in_changes_between_members_as_percent_of_their_mean_size": 91.4}, "B2GP-PLYP-D3(BJ) against ωB97M-V": {"on_each_member's_sign": {"agree": 4, "disagree": 0}, "on_each_pair's_order": {"agree": 3, "disagree": 0, "too_close_to_tell": 3}, "mean_difference": 0.12, "mean_absolute_difference_as_percent_of_the_mean_size": 3.8, "mean_absolute_difference_in_changes_between_members_as_percent_of_their_mean_size": 15.7}}}, {"quantity": "the threshold at 0 K of dissociative ionisation, in eV", "methods_and_checks": ["A threshold is the least energy that an electron has to bring for the parts at rest, with no barrier or resonance calculated, and a negative one means that the step gives out energy. Single points in PySCF, in a triple-zeta basis with diffuse functions (quadruple zeta for CCSD(T)), on ωB97X-D3(BJ) structures, with a shared spin–orbit shift and, unless the value is vertical, zero-point energy. A member may never have been made. Each ion has the lowest form that any start reached. Other isomers weren't searched for, and may lie lower. The check that follows covers only the members that are marked as within it. On 16 measured thresholds of dissociative ionisation (of halomethanes, three hydrides and three carbonyls), ωB97M-V is off by a mean of 0.25 eV (2.1%), which passes the limit of 3% that was set beforehand, as do its trends."], "members": [{"member": "e⁻ + Zr(NEtMe) → Zr⁺ + NEtMe + 2 e⁻", "note": "The methods disagree on the spin of Zr(NEtMe): the quartet is lower in PBE0-D3(BJ) and r²SCAN-D4, by up to 0.09 eV. The relaxed Zr(NEtMe) is taken as the doublet in every method. One determinant may give only part of the spin–orbit lowering of the free Zr⁺, so thresholds that produce it may be too high.", "ωB97M-V": 9.94, "PBE0-D3(BJ)": 9.8, "r²SCAN-D4": 9.74, "B2GP-PLYP-D3(BJ)": 10.03, "CCSD(T)": 10.23}, {"member": "e⁻ + Zr(NEtMe)2 → Zr(NEtMe)⁺ (rearranged) + NEtMe + 2 e⁻", "note": "Zr(NEtMe)⁺ has 1 new Zr–C contact at a bonding distance (2.57 Å) and 1 new Zr–H contact at a bonding distance (2.24 Å). So this value isn't comparable with an intact ion's. The methods disagree on the spin of Zr(NEtMe)2: the triplet is lower in r²SCAN-D4, by up to 0.03 eV. The relaxed Zr(NEtMe)2 is taken as the singlet in every method. In ωB97M-V, Zr(NEtMe)2 is a mixture of spins (⟨S²⟩ is 0.55, against 0.00 for a pure singlet), and no energy is corrected for that.", "ωB97M-V": 9.43, "PBE0-D3(BJ)": 9.27, "r²SCAN-D4": 9.23, "B2GP-PLYP-D3(BJ)": 9.44}, {"member": "e⁻ + Zr(NEtMe)3 → Zr(NEtMe)2⁺ (rearranged) + NEtMe + 2 e⁻", "note": "Zr(NEtMe)2⁺ has 2 new Zr–C contacts at a bonding distance (2.63 Å). So this value isn't comparable with an intact ion's.", "ωB97M-V": 8.85, "PBE0-D3(BJ)": 8.73, "r²SCAN-D4": 8.66, "B2GP-PLYP-D3(BJ)": 8.9}, {"member": "e⁻ + Zr(NEtMe)4 → Zr(NEtMe)3⁺ (rearranged) + NEtMe + 2 e⁻", "note": "Zr(NEtMe)3⁺ has 2 new Zr–C contacts at a bonding distance (2.74 Å). So this value isn't comparable with an intact ion's.", "ωB97M-V": 8.59, "PBE0-D3(BJ)": 8.38, "r²SCAN-D4": 8.27, "B2GP-PLYP-D3(BJ)": 8.56}], "agreement": {"margin": 0.05, "all methods": {"on_each_member's_sign": {"agree": 4, "disagree": 0}, "on_each_pair's_order": {"agree": 6, "disagree": 0}}, "PBE0-D3(BJ) against ωB97M-V": {"on_each_member's_sign": {"agree": 4, "disagree": 0}, "on_each_pair's_order": {"agree": 6, "disagree": 0}, "mean_difference": -0.157, "mean_absolute_difference_as_percent_of_the_mean_size": 1.7, "mean_absolute_difference_in_changes_between_members_as_percent_of_their_mean_size": 6.3}, "r²SCAN-D4 against ωB97M-V": {"on_each_member's_sign": {"agree": 4, "disagree": 0}, "on_each_pair's_order": {"agree": 6, "disagree": 0}, "mean_difference": -0.227, "mean_absolute_difference_as_percent_of_the_mean_size": 2.5, "mean_absolute_difference_in_changes_between_members_as_percent_of_their_mean_size": 8.4}, "B2GP-PLYP-D3(BJ) against ωB97M-V": {"on_each_member's_sign": {"agree": 4, "disagree": 0}, "on_each_pair's_order": {"agree": 6, "disagree": 0}, "mean_difference": 0.03, "mean_absolute_difference_as_percent_of_the_mean_size": 0.5, "mean_absolute_difference_in_changes_between_members_as_percent_of_their_mean_size": 8.6}}}, {"quantity": "the threshold at 0 K of dissociative attachment, with the electron on what remains, in eV", "methods_and_checks": ["A threshold is the least energy that an electron has to bring for the parts at rest, with no barrier or resonance calculated, and a negative one means that the step gives out energy. Single points in PySCF, in a triple-zeta basis with diffuse functions (quadruple zeta for CCSD(T)), on ωB97X-D3(BJ) structures, with a shared spin–orbit shift and, unless the value is vertical, zero-point energy. A member may never have been made. Each ion has the lowest form that any start reached. Other isomers weren't searched for, and may lie lower. Thresholds of attachment aren't checked against measurements."], "members": [{"member": "e⁻ + Zr(NEtMe) → Zr⁻ + NEtMe", "note": "The methods disagree on the spin of Zr(NEtMe): the quartet is lower in PBE0-D3(BJ) and r²SCAN-D4, by up to 0.09 eV. The relaxed Zr(NEtMe) is taken as the doublet in every method. One determinant may give only part of the spin–orbit lowering of the free Zr⁻, so thresholds that produce it may be too high.", "ωB97M-V": 3.09, "PBE0-D3(BJ)": 2.87, "r²SCAN-D4": 2.71, "B2GP-PLYP-D3(BJ)": 3.31, "CCSD(T)": 3.3}, {"member": "e⁻ + Zr(NEtMe)2 → Zr(NEtMe)⁻ + NEtMe", "note": "The methods disagree on the spin of Zr(NEtMe)2: the triplet is lower in r²SCAN-D4, by up to 0.03 eV. The relaxed Zr(NEtMe)2 is taken as the singlet in every method. In ωB97M-V, Zr(NEtMe)2 is a mixture of spins (⟨S²⟩ is 0.55, against 0.00 for a pure singlet), and no energy is corrected for that. Its own record has more doubts.", "ωB97M-V": 3.34, "PBE0-D3(BJ)": 3.32, "r²SCAN-D4": 3.23, "B2GP-PLYP-D3(BJ)": 3.56}, {"member": "e⁻ + Zr(NEtMe)3 → Zr(NEtMe)2⁻ + NEtMe", "note": "In the reference determinant of B2GP-PLYP-D3(BJ), Zr(NEtMe)2⁻ is a mixture of spins (⟨S²⟩ is 1.06, against 0.75 for a pure doublet), which makes B2GP-PLYP-D3(BJ) less sure.", "ωB97M-V": 3.44, "PBE0-D3(BJ)": 3.41, "r²SCAN-D4": 3.31, "B2GP-PLYP-D3(BJ)": 3.66}, {"member": "e⁻ + Zr(NEtMe)4 → Zr(NEtMe)3⁻ + NEtMe", "ωB97M-V": 3.74, "PBE0-D3(BJ)": 3.6, "r²SCAN-D4": 3.45, "B2GP-PLYP-D3(BJ)": 3.73}], "agreement": {"margin": 0.05, "all methods": {"on_each_member's_sign": {"agree": 4, "disagree": 0}, "on_each_pair's_order": {"agree": 6, "disagree": 0}}, "PBE0-D3(BJ) against ωB97M-V": {"on_each_member's_sign": {"agree": 4, "disagree": 0}, "on_each_pair's_order": {"agree": 6, "disagree": 0}, "mean_difference": -0.102, "mean_absolute_difference_as_percent_of_the_mean_size": 3.0, "mean_absolute_difference_in_changes_between_members_as_percent_of_their_mean_size": 34.6}, "r²SCAN-D4 against ωB97M-V": {"on_each_member's_sign": {"agree": 4, "disagree": 0}, "on_each_pair's_order": {"agree": 6, "disagree": 0}, "mean_difference": -0.227, "mean_absolute_difference_as_percent_of_the_mean_size": 6.7, "mean_absolute_difference_in_changes_between_members_as_percent_of_their_mean_size": 47.3}, "B2GP-PLYP-D3(BJ) against ωB97M-V": {"on_each_member's_sign": {"agree": 4, "disagree": 0}, "on_each_pair's_order": {"agree": 6, "disagree": 0}, "mean_difference": 0.163, "mean_absolute_difference_as_percent_of_the_mean_size": 4.9, "mean_absolute_difference_in_changes_between_members_as_percent_of_their_mean_size": 33.7}}}]}